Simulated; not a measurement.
{"formula": "YMg2ZrAu4", "space_group": "P4/mmm", "property": "orbital make-up of the electronic states", "method": {"name": "r²SCAN, with Löwdin's projections of the states", "program": "our DFT code", "known_error": "In our tests on 61 crystals, our DFT code and VASP agreed within 0.05 eV on a centre and 1 point on a share nine times in ten, but another choice of orbitals often changes a share by 10 to 60% of itself, and typically moves a centre by 0.1 eV, or by 0.3 for an early metal's d and 0.7 for a metal's p."}, "notes": ["Our DFT code projects the states on free atoms' orbitals, made orthogonal by Löwdin's method, and our own script averages over energy, so counts and shares are approximate.", "A shell's centre is the mean energy of the middle 80% of its filled states, over all its element's atoms, and its marks are the means around their 10% and 90% points. Its count includes its share of the bonds, so a formally empty shell has one too.", "Energies are from the Fermi level, and states are counted down to −12 eV, or −17 for Y 4d and Zr 4d. A shell may have gaps between its marks, so its centre is a mean and needn't be a level. Weight in a distant band can pull a mark far out, and the centre too.", "Densities of states are of both spins, and are converged to about 5%, except beside narrow peaks and in dips. Those at the Fermi level are averaged over about 0.1 eV, so beside a steep edge they take in its tail.", "The rest of the states lies in shells that aren't named, such as most elements' outer s, or in no orbital, as between the atoms. Most metals' empty p shells aren't projected on, so their neighbours' counts and shares take in part of that weight.", "The d shell of Y is wide enough to take in part of the neighbours' states, so its weight in the filled states and at the Fermi level can be too high.", "These states are calculated without spin–orbit coupling, which would split Au 5d."], "values": {"filled_shells": {"Y 4d": {"electrons_per_atom": 2.5, "centre_eV": -2.64, "lower_mark_eV": -5.9, "upper_mark_eV": -0.3}, "Zr 4d": {"electrons_per_atom": 3.4, "centre_eV": -2.55, "lower_mark_eV": -6.0, "upper_mark_eV": -0.3}, "Au 5d": {"electrons_per_atom": 9.6, "centre_eV": -5.04, "lower_mark_eV": -6.0, "upper_mark_eV": -3.9}}, "states_at_the_fermi_level_per_eV_per_atom": 0.51, "mean_states_per_eV_per_atom_in_ranges_from_the_fermi_level": {"−1.5 to 0 eV": 0.46, "−0.3 to 0 eV": 0.5, "0 to 0.3 eV": 0.46, "0 to 1.5 eV": 0.36}, "shares_at_the_fermi_level_percent": {"Zr 4d": 34, "Y 4d": 23, "Au 5d": 10, "the rest": 34}, "states_at_the_fermi_level_per_eV_per_atom_of_its_element": {"Y 4d": 0.93, "Zr 4d": 1.4, "Au 5d": 0.1}}, "structure": {"cell": {"a": 4.814, "c": 6.772}, "sites": [["Y", "1a", 0, 0, 0], ["Mg", "1b", 0, 0, 0.5], ["Mg", "1c", 0.5, 0.5, 0], ["Zr", "1d", 0.5, 0.5, 0.5], ["Au", "4i", 0, 0.5, 0.2679]], "relaxed_in": "r²SCAN", "starting_structure": "a calculated one from the Open Quantum Materials Database"}, "ground_state": {"method": "r²SCAN", "program": "our DFT code", "energy_above_hull_meV_per_atom": 0, "magnetic_order": "none"}, "notes_on_the_results": {"notes": ["Within 1.5 eV of the Fermi level the density of states, per eV and atom and averaged over about 0.1 eV, is highest (0.56) at −0.55 eV. Within 1.5 eV of the Fermi level it is lowest (0.26) at the lower end of that range."]}, "run_times": {"this_property": ["Our DFT code, r²SCAN single point with density of states (8 atoms, 384 k-points, 1,960-point k-mesh for the density of states): 18 s on 16 vCPUs (AMD EPYC)."]}}